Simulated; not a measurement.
{"formula": "Ca5Si2O8(CO3)", "space_group": "P2_1/c", "property": "effective masses", "method": {"name": "r²SCAN without spin–orbit coupling or phonons, as the bare bands' conductivity masses, averaged over each edge's carriers at 300 K", "program": "The DFT code and BoltzTraP2 26.3.1", "known_error": "We have no test on bands as narrow as its holes', whose masses depend strongly on the functional, and whose real carriers often hop as small polarons, while in our tests the electrons' masses of 12 semiconductors were 8% off HSE06's."}, "notes": ["A carrier's mass is the harmonic mean over directions.", "The distance to the next band is the least at one k-point, among the states within 0.1 eV of the edge.", "Values are capped at 50 mₑ. A heavier mass is only rough, and the interpolation's noise can make it far too light.", "Coordinates of k are in the reciprocal axes of the conventional cell.", "The remaining notes are on the crystal's structure and ground state.", "The gap in r²SCAN is typically 20 to 30% too narrow, by our tests."], "values": {"electron_mass_mₑ": 0.72, "electron_masses_by_direction_mₑ": {"at 2° from c": 0.64, "at 2° from the normal to the bc plane": 0.77, "along b": 0.78}, "electron_density_of_states_mass_mₑ": 0.66, "effective_density_of_conduction_states_at_300_K_per_cm3": 1.4e+19, "conduction_bottom_at": "Γ", "distance_to_the_next_conduction_band_eV": 0.09, "hole_mass_mₑ": 4.2, "hole_masses_by_direction_mₑ": {"along c": 1.4, "along b": 40, "normal to the bc plane": "over 50"}, "hole_density_of_states_mass_mₑ": 9.2, "effective_density_of_valence_states_at_300_K_per_cm3": 7e+20, "valence_top_at": "zone-boundary point k = (0, 0.5, 0)", "distance_to_the_next_valence_band_eV": 0.0}, "structure": {"cell": {"a": 14.145, "b": 6.687, "c": 10.456, "beta": 101.35}, "sites": [["Ca", "4e", 0.0445, 0.0608, 0.2602], ["Ca", "4e", 0.111, 0.7418, 0.0323], ["Ca", "4e", 0.3262, 0.0082, 0.1333], ["Ca", "4e", 0.3308, 0.0086, 0.5458], ["Ca", "4e", 0.4264, 0.6599, 0.3595], ["Si", "4e", 0.1044, 0.2497, 0.0266], ["Si", "4e", 0.4434, 0.223, 0.3666], ["C", "4e", 0.2196, 0.6994, 0.3114], ["O", "4e", 0.0305, 0.1617, 0.8991], ["O", "4e", 0.0337, 0.1523, 0.6162], ["O", "4e", 0.1288, 0.7181, 0.2924], ["O", "4e", 0.1653, 0.0686, 0.1095], ["O", "4e", 0.17, 0.0766, 0.4769], ["O", "4e", 0.2638, 0.6974, 0.2141], ["O", "4e", 0.2703, 0.688, 0.4289], ["O", "4e", 0.3887, 0.1667, 0.7349], ["O", "4e", 0.4031, 0.505, 0.8607], ["O", "4e", 0.418, 0.1641, 0.9948], ["O", "4e", 0.4406, 0.7415, 0.1265]], "relaxed_in": "r²SCAN", "starting_structure": "a measured one from the Crystallography Open Database"}, "ground_state": {"method": "r²SCAN", "program": "dft", "energy_above_hull_meV_per_atom": 0, "magnetic_order": "none"}, "notes_on_the_results": {"notes": ["Holes, whose edge lies at the zone-boundary point k = (0, 0.5, 0): 1.45 mₑ along c, 40.3 along b and 630 normal to the bc plane, with a harmonic mean of 4.20. Their density-of-states mass, with all bands and valleys, is 9.24 mₑ. Two bands meet at the edge."]}, "run_times": {"this_property": ["r²SCAN single point with band energies, 6 runs (76 atoms, 12 k-points): from 21 s (bands at 1 k-point) to 5.5 min (bands at 320 k-points) on 16 vCPUs (AMD EPYC), summing to 16 min.", "BoltzTraP2, band interpolation and Boltzmann transport (76 atoms, 15 bands, 401 irreducible k-points): 3 s on 4 vCPUs (Intel Xeon).", "Together these used 4.3 vCPU-hours."]}}